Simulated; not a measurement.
{"formula": "SrCa3Cu", "space_group": "P2_1/m", "property": "surface energy and work function", "of": {"face": "(1 0 0)", "termination": "Sr, with Ca at 0.25 Å beneath it as cut"}, "method": {"name": "r²SCAN on a slab", "program": "dft", "known_error": "In our r²SCAN tests, work functions were 0.2 eV too low on average and up to 0.7 (37 faces of 16 crystals), and five elements' mean surface energies within 21% of measurement; compounds' are untested."}, "notes": ["The surface stress is rough: in our test on one face of a metal, it went from 0.8 to 1.9 N/m with the mesh and the thickness.", "The cut breaks 9.5 Sr–Ca (4.15 Å), 4.7 Ca–Ca (3.72 Å) and 4.7 Sr–Sr (4.36 Å) bonds per nm², for the two new faces together.", "The slab is bare and stoichiometric. A learned potential (PET-OMat) chose its cut and starting positions, from which r²SCAN relaxed it. A reconstruction may have been missed, and no other thickness was tried."], "caution": "The crystal's structure or ground state is in some doubt; see the notes after the results.", "values": {"surface_energy_J_per_m2": 0.45, "work_function_eV": 2.78, "tensile_surface_stress_averaged_over_directions_N_per_m": -0.1, "outer_atoms_move_out_from_slab_middle_A": {"Sr": -0.35}}, "structure": {"cell": {"a": 10.042, "b": 4.211, "c": 10.019, "beta": 113.76}, "sites": [["Sr", "2e", 0.1369, 0.25, 0.4121], ["Ca", "2e", 0.2374, 0.25, 0.8347], ["Ca", "2e", 0.5016, 0.25, 0.27], ["Ca", "2e", 0.8354, 0.25, 0.9076], ["Cu", "2e", 0.5553, 0.25, 0.98]], "relaxed_in": "r²SCAN", "starting_structure": "a calculated one from the Alexandria database", "slab": {"atoms": 20, "thickness_A": 18.4, "surface_cell": {"a": 4.21, "b": 10.02, "gamma": 90.0}}}, "ground_state": {"method": "r²SCAN", "program": "dft", "energy_above_hull_meV_per_atom": 50, "magnetic_order": "none", "kind_of_order_is_decided_in_this_method": false}, "notes_on_the_results": {"notes": ["The remaining notes are on the crystal's structure and ground state.", "A rougher run with a net moment of 1 μB held in the primitive cell lay 5.1 meV per atom lower, so a state with moments probably lies lower."]}, "run_times": {"this_property": ["The learned potential PET-OMat, first guess at the structure, which DFT may not use (10 atoms): 10 s on 4 vCPUs (Intel Xeon).", "The learned potential PET-OMat, screening and relaxations of candidate slabs, 3 runs (at most 112 atoms): from 31 s (1 face) to 4.2 min (14 faces) on 16 vCPUs (AMD EPYC), summing to 5.3 min.", "r²SCAN relaxation in a fixed cell, 2 runs (20 atoms, 36 k-points, cell with vacuum): 2.0 min (5 steps) and 2.8 min (4 steps) on 4 vCPUs (Intel Xeon).", "r²SCAN single point (20 atoms, 78 k-points, cell with vacuum): 4 s on one H100 GPU.", "r²SCAN single point, 3 runs: from 85 s (10 atoms, 520 k-points) to 88 s (10 atoms, 624 k-points) on 4 vCPUs, summing to 4.3 min.", "r²SCAN relaxation in a fixed cell (20 atoms, 36 k-points, cell with vacuum, 5 steps): 93 s on 16 vCPUs (Intel Xeon).", "r²SCAN single point, 2 runs: 69 s (20 atoms, 78 k-points, cell with vacuum) and 75 s (10 atoms, 624 k-points) on 16 vCPUs (Intel Xeon).", "Together these used 3.1 vCPU-hours and 4 s of an H100.", "These runs were for 3 cuts of its faces together."]}}